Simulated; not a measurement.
{"formula": "Na2NpSnO6", "space_group": "P2_1/c", "property": "refractive index and optical absorption", "method": {"name": "r²SCAN by independent particles, moved to HSE06's gap, without excitons, local fields, phonons or spin–orbit coupling", "program": "dft", "known_error": "We have no test on magnets, and in our tests on 54 other crystals with direct gaps over 1.2 eV, it missed the refractive index measured below the gap by 3% on average."}, "notes": ["In a magnet one shift for all transitions is crude, and those within an ion's own shell, which colour many such crystals, are missing. With Np, spin–orbit coupling could lower the edge by anything from almost nothing to about 1.2 eV, and no value from this spectrum is corrected for that. If p, d or f levels of Np form a band edge, spin–orbit coupling mixes them, which can brighten a weak or forbidden transition, though not one that parity forbids. r²SCAN misplaces the f levels of Np, so the transitions from or to them are unreliable.", "Spin–orbit coupling, which is left out, splits a partly filled f shell, and may change the gap and this spectrum markedly.", "The onsets share the error of HSE06's gap. We have no test on such magnets, and in our tests on four magnetic dioxides of actinides HSE06 missed the measured gap by 0.3 eV on average.", "Coordinates of k are in the reciprocal axes of the conventional cell.", "The remaining notes are on the crystal's structure and ground state.", "A partly filled 5f shell has several states in r²SCAN, and a calculation can end in one that is up to 0.1 eV per atom above the lowest, with another gap and another ranking of the magnetic orders.", "The ground state's moments on neptunium are the spins alone, without the orbital moments that spin–orbit coupling brings. The real moments on neptunium, and their order, may be quite different, or they may vanish.", "r²SCAN puts the filled 5f levels of neptunium too high and the empty ones too low, so the real gap may be much wider than r²SCAN's, as it was by 1.5 to 2 eV in our tests of three dioxides.", "With spin–orbit coupling a gap in r²SCAN is usually too narrow, so it needn't be nearer the real one than the gap without.", "r²SCAN can choose the wrong magnetic order, or give one to a crystal that really has none."], "structure": {"cell": {"a": 5.584, "b": 5.698, "c": 9.733, "beta": 124.9}, "sites": [["Na", "4e", 0.259, 0.0372, 0.7506], ["Np", "2a", 0, 0, 0], ["Sn", "2d", 0.5, 0, 0.5], ["O", "4e", 0.1606, 0.0259, 0.2502], ["O", "4e", 0.25, 0.7059, 0.0469], ["O", "4e", 0.3425, 0.2055, 0.0457]], "relaxed_in": "r²SCAN", "starting_structure": "a calculated one from the Alexandria database"}, "values": {"refractive_index_at_long_wavelengths": 2.03, "electronic_permittivity": 4.13, "refractive_index_at_589_nm": 2.09, "birefringence_at_long_wavelengths": 0.004, "birefringence_at_589_nm": 0.004, "abbe_number": 22, "onset_of_direct_absorption_at_1_per_μm_eV": 4.25, "onset_above_band_gap_eV": 0.83, "onset_of_direct_absorption_at_10_per_μm_eV": 4.47, "direct_absorption_at_589_nm_per_μm": 0, "efficiency_of_an_ideal_solar_cell_0.5_μm_thick_by_direct_absorption_percent": 0.0}, "ground_state": {"method": "r²SCAN", "program": "dft", "energy_above_hull_meV_per_atom": 29, "magnetic_order": "antiferromagnetic"}, "notes_on_the_results": {"notes": ["Every transition is moved up by 1.51 eV, which makes the least direct gap 3.49 eV, as in HSE06. The band gap in HSE06 is 3.42 eV, and without phonons nothing is absorbed between the two.", "The transition across r²SCAN's least direct gap, at the zone-boundary point k = (0, 0.5, 0.5), is forbidden or nearly so: its Kane energy 2|p|²/m is under 0.01 eV. The first transition at that point whose mean Kane energy is 1 eV or more lies 2.99 eV higher.", "Direct absorption that is under 1 per μm, but can still matter in a thick piece, begins at the least direct gap of 3.49 eV.", "The polarisations' onsets lie close together: their spread, from where one reaches 1 per μm to where all do, is 0.07 eV.", "Up to 10 eV, the mean ε₂, smoothed by 0.1 eV, has peaks of 4.3 at 4.8 eV, 5.7 at 6.9 eV and 2.1 at 9.7 eV."]}, "run_times": {"this_property": ["HSE06 single point with band energies, 2 runs (20 atoms, 36 k-points, bands at 7 k-points, spin-polarised): 3.5 to 9.6 min each on 16 vCPUs.", "PBEsol+U single point, 2 runs (20 atoms, 12 k-points, spin-polarised): 12 to 17 s each on 4 vCPUs (Intel Xeon).", "PBEsol+U search for the lowest filling of the orbitals (20 atoms, 12 k-points, spin-polarised, light settings): 12 s on 4 vCPUs (Intel Xeon).", "r²SCAN single point with independent-particle optics, 2 runs (20 atoms, 150 k-points, spin-polarised): 96 s (1 k-point for the optics, 52 empty bands) and 14 min (81 empty bands, k·p interpolation between the k-points) on 16 vCPUs (Intel Xeon).", "Together these used 7.8 vCPU-hours."]}}